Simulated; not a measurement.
{"material": "amorphous Ge₂₅As₁₀Se₆₅", "family": "selector and phase-change alloys", "design": {"base": "Se", "second": "As", "second_percent": 10, "third": "Ge", "third_percent": 25, "fourth": null, "fourth_percent": 0}, "nominal_atomic_percent": {"As": 10.0, "Ge": 25.0, "Se": 65.0}, "method": "One cell of this glass, which learned potentials quenched from the melt and DFT then relaxed. One cell's values scatter about the glass's. The melts were cooled under a load, which was chosen to bring six trial glasses near their measured densities. So fast a quench leaves more disorder than a real glass has, and the composition may really crystallise or unmix. VASP then calculated the cells in r²SCAN+rVV10 at one k-point, without spin. A cell counts as relaxed if no force is over 0.15 eV/Å. A learned potential proposes how the ions follow a strain or a field, and directions in which it slides are pinned. That can leave one cell's modulus a fifth too high. The moduli are Voigt's averages, an upper bound. Neighbours are counted within 0.4 Å of the sum of their covalent radii but not across four-membered rings, and their means are over the atoms. The mean bond length averages each kind of bond's median. The formation energy is from the elements' crystals and molecules, whose runs had their own cutoff and k-meshes, with no correction. The electrons' responses are plain r²SCAN's. The spectrum is of independent electrons on a finer mesh, with the empty bands raised by HSE06's shift. Tauc's line is fitted where α is 100,000 to 400,000 per cm. The index is at 1550 nm, from that spectrum alone. The index leaves out the defects' absorption, below the Tauc gap or under 0.25 eV in r²SCAN. A nearly gapless cell's index can be a fifth from the others'.", "check_against_measurements": {"summary": "Against measurements on chalcogenide films and glasses, this method's mean error, and its root-mean-square error in a change, were: density 3% low and 4% (32 cases, and 1 with no value); Young's modulus 14% low and 20% (32 cases); index 7% high and 11% (18 cases); dielectric constant κ 4% high and 24% (8 cases, and 2 with no value); Tauc gap 22% low and 29% (27 cases). Over amorphous materials of all sorts, they were 1% high and 2% for 50 bond lengths, and 1% high and 13% for 53 coordination numbers. Between like materials the Tauc gap did no better than predicting no change. There were too few cases to judge dielectric constant κ. No formation energy or thermal conductivity was compared.", "properties": {"density": {"bar": "met", "least_change_taken_as_resolved": "10%"}, "Young's modulus": {"bar": "missed, with an error in a change of 20%, against a bar of 13% and 44% for predicting no change", "least_change_taken_as_resolved": "22%"}, "refractive index": {"bar": "missed, with an error in a change of 11%, against a bar of 3.5% and 22% for predicting no change", "least_change_taken_as_resolved": "13%"}, "mean bond length": {"bar": "missed, with an error in a change of 2.7% among films, against a bar of 2% and 22% for predicting no change", "least_change_taken_as_resolved": "4%"}, "mean coordination number": {"bar": "missed, with an error in a change of 13% (15% among films), against a bar of 10% and 69% for predicting no change", "least_change_taken_as_resolved": "17%"}}, "failed": {"Tauc gap, between like materials": "an error in a change of 29%, against a bar of 9% and 24% for predicting no change"}}, "atoms_in_the_cell": {"As": 10, "Ge": 25, "Se": 65}, "density_g_per_cm3": 4.192, "youngs_modulus_gpa": 14.712, "mean_coordination": 2.6, "mean_bond_length_angstrom": 2.39, "formation_energy_ev_per_atom": -0.179, "static_dielectric_constant": 7.88, "refractive_index": 2.473, "tauc_gap_ev": 1.697, "bulk_modulus_gpa": 11.975, "shear_modulus_gpa": 5.679, "electronic_dielectric_constant": 5.957, "hse06_gap_between_levels_at_gamma_ev": 2.006, "failures": [], "structure_from_the_learned_potential": {"cubic_cell_side_angstrom": 14.481, "positions_angstrom": {"As": [[8.198, 7.004, 9.872], [1.473, 8.484, 4.663], [3.344, 3.52, 2.117], [13.562, 10.827, 8.504], [3.542, 2.148, 4.217], [11.441, 0.543, 5.623], [6.699, 0.209, 10.801], [5.321, 4.611, 13.803], [0.586, 11.66, 2.918], [10.629, 9.08, 0.456]], "Ge": [[10.493, 6.636, 2.445], [6.295, 7.122, 11.553], [9.427, 12.492, 11.654], [7.386, 11.836, 4.214], [3.676, 13.227, 10.592], [4.814, 11.87, 5.826], [3.732, 10.083, 12.773], [12.902, 0.515, 8.529], [2.238, 11.816, 7.469], [6.847, 3.735, 10.887], [12.754, 14.056, 2.299], [1.046, 1.239, 9.729], [8.0, 6.365, 5.343], [8.359, 9.123, 6.508], [1.942, 5.107, 5.725], [1.427, 7.587, 13.611], [10.323, 9.807, 9.435], [14.469, 7.382, 7.65], [1.604, 0.154, 1.276], [13.783, 3.942, 8.046], [6.634, 1.73, 1.985], [13.465, 2.093, 14.375], [9.022, 3.041, 4.735], [14.208, 5.019, 13.677], [8.092, 11.511, 14.19]], "Se": [[12.698, 3.524, 12.628], [0.428, 9.003, 9.309], [2.446, 12.452, 1.575], [0.576, 0.534, 7.51], [8.994, 14.306, 10.209], [10.117, 7.958, 10.92], [6.525, 2.04, 9.262], [9.124, 1.037, 6.007], [9.871, 7.269, 6.505], [7.296, 4.196, 5.91], [9.968, 12.943, 13.918], [10.374, 6.689, 0.077], [0.889, 9.314, 2.463], [3.482, 7.316, 0.331], [8.32, 9.586, 1.031], [4.729, 8.897, 10.966], [14.403, 3.866, 5.743], [4.376, 9.472, 0.492], [3.548, 1.481, 0.841], [5.633, 4.227, 1.809], [13.276, 11.956, 1.298], [13.738, 7.894, 5.455], [11.371, 11.46, 10.777], [11.345, 13.234, 4.005], [11.59, 1.171, 0.992], [11.743, 9.598, 7.531], [3.135, 13.516, 6.095], [11.833, 4.772, 3.054], [11.535, 8.755, 2.678], [8.932, 4.842, 10.593], [3.109, 1.042, 10.853], [1.589, 5.588, 12.326], [6.784, 2.806, 13.09], [13.617, 0.195, 10.759], [13.717, 7.211, 14.451], [0.395, 0.315, 13.703], [12.825, 6.005, 8.643], [6.433, 12.813, 0.82], [2.203, 6.544, 7.578], [8.853, 2.735, 2.439], [5.748, 1.298, 4.255], [0.246, 0.653, 3.182], [1.043, 3.595, 9.621], [3.968, 12.468, 12.837], [8.19, 6.587, 2.986], [0.145, 3.724, 1.156], [8.185, 10.348, 8.559], [3.964, 10.201, 7.277], [6.353, 7.903, 6.13], [1.805, 12.067, 9.797], [2.093, 6.342, 3.682], [11.462, 13.468, 7.5], [9.138, 10.305, 4.601], [1.38, 9.748, 12.695], [6.813, 6.508, 13.803], [6.892, 12.862, 6.294], [11.043, 4.279, 5.186], [5.067, 5.272, 10.608], [11.836, 2.632, 8.34], [0.177, 11.333, 6.422], [3.865, 3.77, 5.968], [5.661, 13.032, 9.344], [8.04, 13.364, 2.453], [5.239, 10.988, 3.687], [7.547, 11.079, 11.922]]}}, "structure_relaxed_by_dft": {"cubic_cell_side_angstrom": 14.501, "positions_angstrom": {"As": [[8.13, 7.025, 9.711], [1.602, 8.394, 4.788], [3.316, 3.653, 1.971], [13.485, 10.841, 8.43], [3.495, 2.197, 4.064], [11.444, 0.468, 5.593], [6.519, 0.27, 10.714], [5.401, 4.74, 13.763], [0.849, 11.644, 3.037], [10.862, 9.27, 0.418]], "Ge": [[10.563, 6.783, 2.363], [6.293, 7.169, 11.44], [9.307, 12.626, 11.536], [7.402, 11.997, 4.251], [3.53, 13.222, 10.624], [4.794, 11.969, 5.829], [3.75, 10.017, 12.754], [12.813, 0.545, 8.607], [2.165, 11.847, 7.447], [6.737, 3.771, 10.774], [12.911, 13.865, 2.486], [0.917, 1.281, 9.875], [7.997, 6.361, 5.149], [8.289, 9.119, 6.396], [1.974, 5.014, 5.85], [1.703, 7.392, 13.993], [10.217, 9.858, 9.311], [14.45, 7.366, 7.638], [1.672, 0.124, 1.347], [13.732, 3.953, 8.075], [6.613, 1.785, 1.766], [13.446, 1.957, 0.243], [9.027, 3.047, 4.426], [14.429, 4.861, 14.251], [8.162, 11.653, 14.166]], "Se": [[12.735, 3.578, 13.161], [0.322, 9.029, 9.278], [2.632, 12.478, 1.619], [0.503, 0.551, 7.649], [8.806, 14.399, 10.058], [10.041, 8.007, 10.799], [6.343, 2.085, 9.149], [9.08, 0.957, 5.61], [9.846, 7.288, 6.342], [7.256, 4.175, 5.582], [9.982, 13.133, 13.759], [10.587, 6.892, 14.492], [1.328, 9.322, 2.567], [3.829, 7.358, 0.59], [8.522, 9.716, 0.927], [4.764, 8.986, 10.87], [14.392, 3.881, 5.786], [4.625, 9.551, 0.41], [3.532, 1.526, 0.791], [5.672, 4.277, 1.716], [13.502, 11.797, 1.453], [13.808, 7.862, 5.414], [11.224, 11.568, 10.622], [11.591, 12.989, 4.218], [11.613, 1.025, 1.418], [11.673, 9.618, 7.429], [3.03, 13.549, 6.045], [11.867, 4.9, 2.965], [11.665, 8.882, 2.667], [8.839, 4.826, 10.393], [2.987, 1.018, 10.989], [1.799, 5.298, 12.852], [6.714, 2.825, 12.976], [13.46, 0.251, 10.867], [14.142, 7.053, 0.627], [0.287, 0.197, 13.894], [12.782, 6.033, 8.641], [6.498, 12.883, 0.847], [2.17, 6.501, 7.679], [8.852, 2.834, 2.124], [5.717, 1.359, 4.078], [0.39, 0.457, 3.35], [0.857, 3.642, 9.789], [3.763, 12.419, 12.856], [8.241, 6.703, 2.809], [0.235, 3.405, 1.63], [8.018, 10.246, 8.499], [3.94, 10.275, 7.267], [6.309, 7.874, 5.928], [1.693, 12.045, 9.781], [2.257, 6.244, 3.813], [11.336, 13.544, 7.578], [9.132, 10.438, 4.616], [1.446, 9.426, 12.847], [7.016, 6.546, 13.621], [6.839, 13.033, 6.316], [10.999, 4.274, 5.031], [4.967, 5.337, 10.577], [11.762, 2.653, 8.276], [0.118, 11.356, 6.364], [3.788, 3.542, 6.064], [5.487, 13.059, 9.322], [8.068, 13.518, 2.486], [5.294, 11.057, 3.709], [7.424, 11.26, 11.931]]}}, "run_times": ["melt and quench on a learned NEP in LAMMPS, and an anneal on PET-MAD-S 1.6, 6 runs (100 atoms): 809 to 1,262 s each on 4 vCPUs (AMD EPYC, Intel Xeon).", "r²SCAN+rVV10 relaxation in VASP, 6 runs (100 atoms): 317 to 2,302 s each on 16 vCPUs (AMD EPYC, Intel Xeon).", "r²SCAN response to a field in VASP, 4 runs (100 atoms): 1,606 to 3,094 s each on 16 vCPUs (AMD EPYC).", "r²SCAN+rVV10 force constants in VASP, 4 runs (100 atoms): 506 to 665 s each on 16 vCPUs (AMD EPYC, Intel Xeon).", "r²SCAN+rVV10 elastic constants in VASP, 6 runs (100 atoms): 760 to 1,190 s each on 16 vCPUs (AMD EPYC, Intel Xeon).", "HSE06 levels in VASP, 4 runs (100 atoms): 191 to 423 s each on 16 vCPUs (AMD EPYC, Intel Xeon).", "r²SCAN optical spectrum in VASP, 4 runs (100 atoms): 344 to 481 s each on 16 vCPUs (AMD EPYC, Intel Xeon)."]}